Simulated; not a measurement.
{"formula": "Sc2AlN", "space_group": "P6_3/mmc", "property": "Bader charges", "method": {"name": "r²SCAN, with Bader's analysis of the density", "program": "our DFT code", "known_error": "In our tests on over 100 crystals, our DFT code's and VASP's mean charges of an element differed by 0.01 e in the median, and by about 0.3 e at most, in perchlorates, where our DFT code's match a calculation with all the electrons."}, "notes": ["A Bader charge is not an oxidation state: in a salt it's usually smaller, and in an alloy it also counts how the atoms share the space.", "Our own script averages the atoms' charges, and gives any maximum of the density on a bond between two like atoms of a non-metal or metalloid to those atoms.", "Electrons between the atoms, as in an electride, count as an atom's unless the density has a maximum there."], "values": {"mean_charges_e": {"Sc": 1.59, "Al": -1.19, "N": -1.98}, "mean_basin_volumes_Å3": {"Sc": 10.8, "Al": 28.4, "N": 14.4}}, "structure": {"cell": {"a": 3.206, "c": 14.488}, "sites": [["Sc", "4f", "1/3", "2/3", 0.5848], ["Al", "2c", "1/3", "2/3", 0.25], ["N", "2a", 0, 0, 0]], "relaxed_in": "r²SCAN", "starting_structure": "a calculated one from the Alexandria database"}, "ground_state": {"method": "r²SCAN", "program": "our DFT code", "energy_above_hull_meV_per_atom": 118, "magnetic_order": "none"}, "run_times": {"this_property": ["Our DFT code, r²SCAN single point with Bader charges (8 atoms, 900 k-points): 12 s on 4 vCPUs (AMD EPYC)."]}}